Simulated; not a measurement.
{"formula": "Sr2MgAu3Ga4", "space_group": "P-4m2", "property": "orbital make-up of the electronic states", "method": {"name": "r²SCAN, with Löwdin's projections of the states", "program": "our DFT code", "known_error": "In our tests on 61 crystals, our DFT code and VASP agreed within 0.05 eV on a centre and 1 point on a share nine times in ten, but another choice of orbitals often changes a share by 10 to 60% of itself, and typically moves a centre by 0.1 eV, or by 0.3 for an early metal's d and 0.7 for a metal's p."}, "notes": ["Our DFT code projects the states on free atoms' orbitals, made orthogonal by Löwdin's method, and our own script averages over energy, so counts and shares are approximate.", "A shell's centre is the mean energy of the middle 80% of its filled states, over all its element's atoms, and its marks are the means around their 10% and 90% points. Its count includes its share of the bonds, so a formally empty shell has one too.", "Energies are from the Fermi level, and states are counted down to −12 eV, or −17 for Ga 4s and Ga 4p. A shell may have gaps between its marks, so its centre is a mean and needn't be a level. Weight in a distant band can pull a mark far out, and the centre too.", "Densities of states are of both spins, and are converged to about 5%, except beside narrow peaks and in dips. Those at the Fermi level are averaged over about 0.1 eV, so beside a steep edge they take in its tail.", "The rest of the states lies in shells that aren't named, such as most elements' outer s, or in no orbital, as between the atoms. Most metals' empty p shells aren't projected on, so their neighbours' counts and shares take in part of that weight.", "The empty d shell of Sr is projected on for the shares, and not for the counts.", "The d shell of Sr is wide enough to take in part of the neighbours' states, so its weight at the Fermi level can be too high.", "These states are calculated without spin–orbit coupling, which would split Au 5d."], "structure": {"cell": {"a": 4.407, "c": 11.162}, "sites": [["Sr", "2g", 0, 0.5, 0.2563], ["Mg", "1a", 0, 0, 0], ["Au", "1b", 0.5, 0.5, 0], ["Au", "2g", 0, 0.5, 0.6281], ["Ga", "1c", 0.5, 0.5, 0.5], ["Ga", "1d", 0, 0, 0.5], ["Ga", "2g", 0, 0.5, 0.8597]], "relaxed_in": "r²SCAN", "starting_structure": "a calculated one from the Alexandria database"}, "values": {"filled_shells": {"Au 5d": {"electrons_per_atom": 9.6, "centre_eV": -5.04, "lower_mark_eV": -6.0, "upper_mark_eV": -3.9}, "Ga 4s": {"electrons_per_atom": 1.5, "centre_eV": -6.22, "lower_mark_eV": -8.8, "upper_mark_eV": -1.7}, "Ga 4p": {"electrons_per_atom": 2.7, "centre_eV": -2.57, "lower_mark_eV": -6.4, "upper_mark_eV": -0.3}}, "states_at_the_fermi_level_per_eV_per_atom": 0.47, "mean_states_per_eV_per_atom_in_ranges_from_the_fermi_level": {"−1.5 to 0 eV": 0.45, "−0.3 to 0 eV": 0.51, "0 to 0.3 eV": 0.43, "0 to 1.5 eV": 0.34}, "shares_at_the_fermi_level_percent": {"Ga 4p": 56, "Sr 4d": 22, "Au 5d": 7, "Ga 4s": 5, "the rest": 10}, "states_at_the_fermi_level_per_eV_per_atom_of_its_element": {"Sr 4d": 0.52, "Au 5d": 0.11, "Ga 4s": 0.055, "Ga 4p": 0.65}}, "ground_state": {"method": "r²SCAN", "program": "our DFT code", "energy_above_hull_meV_per_atom": 58, "magnetic_order": "none"}, "notes_on_the_results": {"notes": ["Within 1.5 eV of the Fermi level the density of states, per eV and atom and averaged over about 0.1 eV, is highest (0.55) at −0.60 eV. It stays above half of that from −1.98 to +1.13 eV, which reaches beyond those 1.5 eV. Within 1.5 eV of the Fermi level it is lowest (0.24) at the upper end of that range."]}, "run_times": {"this_property": ["Our DFT code, r²SCAN single point with density of states, 2 runs (10 atoms, 256 k-points, 1,350-point k-mesh for the density of states): 35 to 36 s each on 16 vCPUs (AMD EPYC).", "Of these, the runs added for the analysis of the shells (methods run: r²SCAN) used 9.3 vCPU-minutes.", "Of these, the runs added for the analysis of the Fermi level (methods run: r²SCAN) used 9.6 vCPU-minutes.", "A calculation may also rest on runs that weren't added for it."]}}